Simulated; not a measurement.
{"material": "amorphous Zr₀.₈Si₀.₂O₁.₇₁N₀.₁₉ on GaN", "family": "amorphous insulators on GaN and silicon carbide", "design": {"channel": "GaN", "host": "Zr", "guest": "Si", "share": 0.2, "nitrogen": 0.1}, "what": "band alignment of amorphous Zr₀.₈Si₀.₂O₁.₇₁N₀.₁₉ on GaN(0001)", "method": "The line-up is the mean of 10 stacks in r²SCAN, and the insulator's edges are the median of 6 vibrating cells in dielectric-dependent PBE0. All were quenched with the learned potential PET-MAD. The channel's edges are HSE06's, with spin–orbit coupling. The code is our DFT code, but for the channel's lattice and spin–orbit shift and the permittivity, which are VASP's. The interfaces are abrupt, with no interlayer. A stack has a gap if r²SCAN gives it over 0.3 eV at its one k-point. The others are averaged in, and the barriers are unsound if they are the majority. The optical permittivity is from r²SCAN in VASP.", "check_against_measurements": {"summary": "Barriers for holes were compared with 18 photoemission values from three groups, mostly of simple oxides on GaN. A change of insulator within one group's values was 0.63 eV off, against 1.03 eV for predicting no change, but among the metal oxides alone it was hardly better than predicting no change. Barriers for electrons failed the same check (1.6 eV off, no better than no change), and oxynitrides, the interface's own dipole and the other properties are unchecked.", "properties": {"barrier for holes": {"bar": "missed, with an error in a change of 0.63 eV, where 0.5 was allowed and predicting no change gives 1.03", "least_change_taken_as_resolved": "0.65 eV"}}, "failed": {"barrier for electrons": "an error in a change of 1.63 eV, against a bar of 0.50 and 1.60 for predicting no change"}}, "caveats": ["The hybrid's gaps of these glasses can miss those of real films by about 2 eV either way. Silica's is 9.9 eV against a measured 8.9 (Afanas'ev and Stesmans, 2000), and MgO's barriers on GaN are 2.3 eV for holes and 0.1 for electrons, against a measured 1.2 and 2.8 (Supardan and colleagues, 2019)."], "caution": "Some of these results are doubtful; see the notes after them.", "against_photoemission": "This very pair wasn't compared. In the check's ZrO₂ on GaN, the insulator's conduction edge over the channel's valence edge is 0.32 eV below one group's measured value, and the barrier for holes is 0.75 eV above one group's measured value. Nitrogen moves the valence edge, and this design may miss by another amount.", "percent_of_stacks_with_a_gap": 100.0, "channel_gap_ev": 3.154, "values": {"electron_barrier_ev": 1.491, "hole_barrier_ev": 0.541, "insulator_gap_ev": 5.186, "density_g_cm3": 4.679, "optical_permittivity": 4.27}, "standard_errors_of_sampling": {"electron_barrier_ev": 0.081, "hole_barrier_ev": 0.098, "insulator_gap_ev": 0.081, "density_g_cm3": 0.031, "optical_permittivity": 0.051}, "definitions": "The barrier for holes is the channel's valence edge less the insulator's, and that for electrons is the insulator's conduction edge less the channel's. By our own rule, the glass's valence edge passes over one filled level for every 20 anions, which in oxides usually puts it 0.2 to 0.7 eV under the highest, and with nitrogen can put it further. Its conduction edge passes over up to as many empty levels that are spread over fewer than ten atoms.", "notes_on_the_results": {"known_limit": "Against 12 measured cases on GaN and SiC, ten of this method's conduction edges were within about 0.8 eV, as often high as low. MgO's was about 3 eV too low, and that of an oxide of Al and Ti 1.5 eV too high. So a change in the barrier for electrons between insulators was no better than predicting none. "}, "run_times": ["r²SCAN and HSE06 on the channel's crystal in our DFT code (4 atoms): 11 s on 16 vCPUs (Intel Xeon).", "melt, quench and vibrations of the glass with PET-MAD, 6 runs (102 atoms): 1,343 to 1,429 s each on 4 vCPUs (AMD EPYC).", "r²SCAN relaxation of the glass in our DFT code, 6 runs (102 atoms): 193 to 798 s each on 16 vCPUs (AMD EPYC, Intel Xeon).", "levels of the glass in our DFT code, once with HSE06 and twice with dielectric-dependent PBE0, 6 runs (102 atoms): 221 to 523 s each on 16 vCPUs (AMD EPYC, Intel Xeon).", "melt and quench of the insulator on the channel with PET-MAD, 10 runs (287 atoms): 958 to 1,944 s each on 16 vCPUs (AMD EPYC).", "r²SCAN relaxation of the stack in our DFT code, 10 runs (377 atoms): 375 to 683 s each on 16 vCPUs (AMD EPYC)."]}